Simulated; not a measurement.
{"formula": "Ba2PtAs2", "space_group": "C2/m", "property": "orbital make-up of the electronic states", "method": {"name": "r²SCAN+rVV10, with Löwdin's projections of the states", "program": "our DFT code", "known_error": "In our tests on 61 crystals, our DFT code and VASP agreed within 0.05 eV on a centre and 1 point on a share nine times in ten, but another choice of orbitals often changes a share by 10 to 60% of itself, and typically moves a centre by 0.1 eV, or by 0.3 for an early metal's d and 0.7 for a metal's p."}, "notes": ["Our DFT code projects the states on free atoms' orbitals, made orthogonal by Löwdin's method, and our own script averages over energy, so counts and shares are approximate.", "A shell's centre is the mean energy of the middle 80% of its filled states, over all its element's atoms, and its marks are the means around their 10% and 90% points. Its count includes its share of the bonds, so a formally empty shell has one too.", "Energies are from the Fermi level, and states are counted down to −12 eV, or −17 for Ba 5p, As 4s and As 4p. A shell may have gaps between its marks, so its centre is a mean and needn't be a level. Weight in a distant band can pull a mark far out, and the centre too.", "Densities of states are of both spins, and are converged to about 5%, except beside narrow peaks and in dips. Those at the Fermi level are averaged over about 0.1 eV, so beside a steep edge they take in its tail.", "The rest of the states lies in shells that aren't named, such as most elements' outer s, or in no orbital, as between the atoms. Most metals' empty p shells aren't projected on, so their neighbours' counts and shares take in part of that weight.", "The empty d shell of Ba is projected on for the shares, and not for the counts.", "The d shell of Ba is wide enough to take in part of the neighbours' states, so its weight at the Fermi level can be too high.", "These states are calculated without spin–orbit coupling, which would split Ba 5p and Pt 5d."], "values": {"filled_shells": {"Ba 5p": {"electrons_per_atom": 6.0, "centre_eV": -13.32, "lower_mark_eV": -13.9, "upper_mark_eV": -12.4}, "Pt 5d": {"electrons_per_atom": 9.2, "centre_eV": -3.05, "lower_mark_eV": -4.5, "upper_mark_eV": -1.1}, "As 4s": {"electrons_per_atom": 1.8, "centre_eV": -10.37, "lower_mark_eV": -12.7, "upper_mark_eV": -7.0}, "As 4p": {"electrons_per_atom": 4.3, "centre_eV": -2.28, "lower_mark_eV": -5.4, "upper_mark_eV": -0.5}}, "states_at_the_fermi_level_per_eV_per_atom": 0.4, "mean_states_per_eV_per_atom_in_ranges_from_the_fermi_level": {"−1.5 to 0 eV": 0.81, "−0.3 to 0 eV": 0.59, "0 to 0.3 eV": 0.25, "0 to 1.5 eV": 0.31}, "shares_at_the_fermi_level_percent": {"As 4p": 47, "Pt 5d": 25, "Ba 5d": 21, "As 4s": 1, "the rest": 6}, "states_at_the_fermi_level_per_eV_per_atom_of_its_element": {"Ba 5d": 0.21, "Pt 5d": 0.5, "As 4s": 0.013, "As 4p": 0.47}}, "structure": {"cell": {"a": 12.084, "b": 4.284, "c": 11.629, "beta": 108.63}, "sites": [["Ba", "4i", 0.0825, 0, 0.399], ["Ba", "4i", 0.3049, 0, 0.8619], ["Pt", "4i", 0.4285, 0, 0.183], ["As", "4i", 0.0444, 0, 0.9126], ["As", "4i", 0.3454, 0, 0.3521]], "relaxed_in": "r²SCAN+rVV10", "starting_structure": "a calculated one from the Alexandria database"}, "ground_state": {"method": "r²SCAN+rVV10", "program": "our DFT code", "energy_above_hull_meV_per_atom": 39, "magnetic_order": "none"}, "notes_on_the_results": {"notes": ["Within 1.5 eV of the Fermi level the density of states, per eV and atom and averaged over about 0.1 eV, is highest (1.13) at −1.35 eV. It stays above half of that from −1.63 to −0.08 eV, which reaches beyond those 1.5 eV. Within 1.5 eV of the Fermi level it is lowest (0.11) at +0.85 eV."]}, "run_times": {"this_property": ["Our DFT code, r²SCAN+rVV10 single point with density of states, 2 runs (10 atoms, 9×9×9 k-mesh, 17×17×17 k-mesh for the density of states): 2.8 min each on 16 vCPUs (AMD EPYC).", "Of these, the runs added for the analysis of the shells (methods run: r²SCAN+rVV10) used 45 vCPU-minutes.", "Of these, the runs added for the analysis of the Fermi level (methods run: r²SCAN+rVV10) used 44 vCPU-minutes.", "A calculation may also rest on runs that weren't added for it."]}}